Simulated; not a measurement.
{"formula": "PrZn3P3", "space_group": "P6_3/mmc", "property": "vacancy", "of": {"defect": "P vacancy", "site": ["P", "2d", "1/3", "2/3", 0.75], "charge": 0}, "method": {"name": "r²SCAN supercell, relaxed in a fixed cell", "program": "our DFT code", "known_error": "In 25 pure metals the vacancy's energy was 0.3 eV from the measured one on average and up to 1.1 eV off, and five vacancies other than O's in compounds with a gap were 0.2 to 1.1 eV too low; no alloy or metallic compound was checked, and of magnetic compounds only two oxides, whose O vacancies were 0.3 and 0.9 eV too high."}, "notes": ["It is in a supercell of 98 atoms that repeats every 10.7 Å.", "The 4f electrons of Pr are held in the core, so a vacancy's electrons or holes can't change their number here. If they do in the real crystal, the vacancy takes less energy.", "In the compound the chemical potential of P is at most its element's, and wherever it is lower, the vacancy costs less by as much.", "This functional tends to spread electrons that may really be localised, with a distortion and a deep level, and no starting structure was made to localise a single one.", "Only the neutral defect was calculated, though in a crystal with a gap a charged one may cost less.", "An element's sites are numbered in the order in which the structure lists them.", "The remaining notes are on the crystal's structure and ground state.", "Pr is calculated as trivalent, with its 4f electrons held in the core, so their moment and levels are left out. Its PAW file is pslibrary's, regenerated with an added f projector that was set by agreement with VASP."], "caution": "Some of these results are doubtful; see the notes after them.", "structure": {"cell": {"a": 4.032, "c": 20.11}, "sites": [["Pr", "2a", 0, 0, 0], ["Zn", "2c", "1/3", "2/3", 0.25], ["Zn", "4f", "1/3", "2/3", 0.6308], ["P", "2d", "1/3", "2/3", 0.75], ["P", "4f", "1/3", "2/3", 0.0895]], "relaxed_in": "r²SCAN", "starting_structure": "a measured one from the Crystallography Open Database"}, "values": {"formation_energy_with_its_atom_put_in_its_element_eV": 2.44, "the_same_with_no_atom_moved_eV": 2.9, "element_as": "black P (space group Cmce; measured enthalpies usually start from red P or else from white P, which lies higher)", "change_of_net_moment_without_4f_moments_muB": null}, "ground_state": {"method": "r²SCAN", "program": "our DFT code", "energy_above_hull_meV_per_atom": 0, "magnetic_order_without_4f_moments": "none"}, "notes_on_the_results": {"notes": ["Of the sites that DFT relaxed, the cheapest is P1.", "Relaxing moves the nearest atoms: 5 Zn by between 0.39 Å inwards and 0.23 Å outwards. The distances that shorten by 0.4 Å or more, to under 3.6 Å, are 3 Zn–Zn from 3.34 to 2.75 Å and 3 P–Zn from 3.23 to 2.63 Å.", "It has no moment in this cell, where both spins share an odd number of electrons equally, though a lone vacancy would have at least one unpaired. The crystal's gap in r²SCAN is 0.14 eV, and the vacancy leaves 1.0 electrons in the conduction band or near it. Electrons or holes crowd the band of so small a cell, and an estimate of that, 0.10 eV, has been taken off the energy. Even so, the vacancy's energy can lie 0.5 eV from a lone one's.", "A learned potential (PET-OMat) gave DFT its first guesses. It also pushed the atoms around this vacancy to look for other minima, and the lowest that it reached in that way led DFT to the same energy as another starting structure. Also relaxed: P1 from the undistorted crystal, 0.07 eV higher (its largest move is Zn's 0.80 Å, its shortest new contact is P–Zn at 2.58 Å and its highest filled level lies about 0.2 eV above the valence band); P2 from its first guess, 0.70 eV higher (its largest move is Zn's 0.46 Å, its shortest new contact is Zn–Zn at 2.89 Å and its highest filled level lies about 0.3 eV above the valence band); P2 from the undistorted crystal, 0.76 eV higher (its largest move is Zn's 0.23 Å and its highest filled level lies about 0.3 eV above the valence band).", "The remaining notes are on the crystal's structure and ground state.", "In r²SCAN, a gap as narrow as this crystal's is often half the real one, or less."]}, "run_times": {"this_property": ["The learned potential PET-OMat, relaxations of a supercell with a vacancy (97 atoms, 2 defect positions): 49 s on 16 vCPUs (AMD EPYC).", "Our DFT code, r²SCAN relaxation in a fixed cell, 6 runs (12 k-points): from 81 s (97 atoms, 5 steps) to 11 min (97 atoms, 16 steps) on 16 vCPUs, summing to 34 min.", "Our DFT code, r²SCAN single point, 16 runs: from 21 s (14 atoms, 168 k-points) to 6.9 min (97 atoms, 12 k-points, spin-polarised) on 16 vCPUs (Intel Xeon), summing to 54 min.", "Our DFT code, r²SCAN single point (14 atoms, 84 k-points): 38 s on 4 vCPUs (Intel Xeon).", "Together these used 24 vCPU-hours.", "Its runs, timed or not, include those on the perfect crystal, but not any shared ones behind its element's energy."]}}